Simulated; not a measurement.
{"formula": "LiCaGaN2", "space_group": "P2_1/c", "property": "Seebeck coefficient against doping and temperature", "of": {"carriers": "holes"}, "method": {"name": "Boltzmann equation at a constant relaxation time, on HSE06's bands with spin–orbit coupling, as our own script fitted them to its levels and r²SCAN's", "program": "The DFT code and BoltzTraP2 26.3.1", "known_error": "In our only tests with gaps over 1 eV in r²SCAN, on three oxides and TiCoSb, whose gaps reach 2.2 eV, it fell short of all 14 measured coefficients, typically by a third."}, "notes": ["BoltzTraP2 interpolated the bands from 317 k-points that symmetry leaves distinct, and misses further points near the edges by about 3 meV.", "Each mass is that of one parabolic band with as many holes and the same conductivity or Seebeck coefficient.", "The values without an axis are for grains of all orientations side by side. In so low a symmetry the axes are the conductivity's principal ones, which are found anew at each doping and temperature.", "While one sign of carrier conducts, the coefficient depends on how the relaxation time changes with energy, and not on its length. The second set of values has scattering in proportion to the density of states, which in doped crystals missed measurements by more, nearly always falling short, and sometimes had the wrong sign.", "Doping only moves the Fermi level in the static crystal's bands, which is crude at 10²¹ per cm³. Phonon drag and polarons are left out, and whether the crystal can be so doped or so heated isn't calculated.", "The remaining notes are on the crystal's structure and ground state.", "The gap in r²SCAN is typically 20 to 30% too narrow, by our tests."], "caution": "Some of these results are doubtful; see the notes after them.", "values": {"net_doping_per_cm3": [1e+18, 1e+19, 1e+20, 1e+21], "seebeck_coefficient_microvolt_per_K": {"300 K": [596, 400, 218, 77], "600 K": [703, 505, 310, 134], "900 K": [755, 557, 360, 172]}, "seebeck_coefficient_with_scattering_by_density_of_states_microvolt_per_K": {"300 K": [483, 292, 140, 49], "600 K": [623, 426, 239, 90], "900 K": [688, 490, 296, 121]}, "seebeck_coefficient_by_axis_microvolt_per_K": {"best conducting": {"300 K": [577, 382, 208, 77], "600 K": [697, 499, 306, 134], "900 K": [753, 555, 358, 173]}, "second": {"300 K": [604, 407, 221, 77], "600 K": [704, 506, 310, 133], "900 K": [754, 555, 358, 169]}, "third": {"300 K": [614, 417, 229, 77], "600 K": [709, 511, 315, 136], "900 K": [760, 562, 364, 176]}}, "conductivity_over_relaxation_time_1e18_per_ohm_m_s": {"300 K": [0.026, 0.26, 2.6, 25], "600 K": [0.025, 0.25, 2.5, 24], "900 K": [0.024, 0.24, 2.4, 23]}, "conductivity_over_relaxation_time_by_axis_1e18_per_ohm_m_s": {"best conducting": {"300 K": [0.032, 0.31, 2.9, 27], "600 K": [0.028, 0.28, 2.7, 26], "900 K": [0.026, 0.26, 2.6, 24]}, "second": {"300 K": [0.026, 0.26, 2.6, 25], "600 K": [0.025, 0.25, 2.5, 24], "900 K": [0.024, 0.24, 2.4, 23]}, "third": {"300 K": [0.022, 0.22, 2.3, 23], "600 K": [0.023, 0.23, 2.3, 23], "900 K": [0.022, 0.22, 2.2, 22]}}, "fermi_level_below_the_valence_band_top_eV": {"300 K": [-0.1, -0.04, 0.03, 0.16], "600 K": [-0.27, -0.15, -0.03, 0.14], "900 K": [-0.47, -0.29, -0.11, 0.11]}, "conductivity_mass_in_electron_masses": {"300 K": [1.1, 1.1, 1.1, 1.1], "600 K": [1.1, 1.1, 1.1, 1.2], "900 K": [1.2, 1.2, 1.2, 1.2]}, "seebeck_mass_in_electron_masses": {"300 K": [2.2, 2.2, 2.4, 2.7], "600 K": [2.5, 2.5, 2.6, 2.6], "900 K": [2.5, 2.5, 2.5, 2.5]}, "highest_power_factor_over_relaxation_time_1e10_W_per_m_K2_s": {"300 K": 16, "600 K": 44, "900 K": 68}, "doping_at_that_power_factor_per_cm3": {"300 K": 4e+20, "600 K": 9e+20, "900 K": 1e+21}, "seebeck_coefficient_at_that_power_factor_microvolt_per_K": {"300 K": 119, "600 K": 139, "900 K": 172}, "gap_of_these_bands_eV": 3.5}, "structure": {"cell": {"a": 5.77, "b": 6.909, "c": 5.876, "beta": 90.04}, "sites": [["Li", "4e", 0.1317, 0.105, 0.0895], ["Ca", "4e", 0.4778, 0.1269, 0.7573], ["Ga", "4e", 0.1237, 0.6402, 0.0786], ["N", "4e", 0.2209, 0.1111, 0.4299], ["N", "4e", 0.2392, 0.638, 0.402]], "relaxed_in": "r²SCAN", "starting_structure": "a calculated one from the Materials Project"}, "ground_state": {"method": "r²SCAN", "program": "dft", "energy_above_hull_meV_per_atom": 0, "magnetic_order": "none"}, "notes_on_the_results": {"notes": ["The bands are r²SCAN's, corrected by a fit to HSE06's own levels at 39 k-points. Near the edges the fit misses a point that is left out of it by about 2 meV, on average.", "The bands have a gap of 3.50 eV, against a gap of 2.80 eV in r²SCAN with spin–orbit coupling.", "Within 0.3 eV of their top, the valence bands have maxima at Γ (one valley), at Γ (one valley, 0.03 eV lower) and at Γ (one valley, 0.05 eV lower).", "The highest power factor is sought among the dopings of 10¹⁷ to 10²¹ per cm³ that give the coefficient the carriers' own sign, and leave the Fermi level within 0.5 eV of the gap. At 900 K it is still rising at one of those limits."]}, "run_times": {"this_property": ["r²SCAN+SOC single point with band energies, 8 runs (20 atoms, 36 k-points): from 9 s (bands at 12 k-points) to 31 s (bands at 78 k-points) on 16 vCPUs, summing to 2.8 min.", "Gaussian-process model of a hybrid's correction to the bands, 3 runs: 2 s each on 4 vCPUs (AMD EPYC), summing to 6 s.", "HSE06+SOC single point with band energies, 2 runs (20 atoms, 16 k-points, light settings): 93 s (bands at 12 k-points) and 2.2 min (bands at 18 k-points) on 16 vCPUs.", "BoltzTraP2, band interpolation and Boltzmann transport (20 atoms, 12 bands, 317 irreducible k-points): 6 s on 4 vCPUs (AMD EPYC).", "BoltzTraP2, band interpolation and search for valleys (20 atoms, 12 bands, 317 irreducible k-points): 3 s on 4 vCPUs (AMD EPYC).", "Together these used 1.8 vCPU-hours."]}}